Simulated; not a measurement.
{"formula": "Rh7IrPt4", "space_group": "P-3m1", "property": "Bader charges", "method": {"name": "r²SCAN, with Bader's analysis of the density", "program": "our DFT code", "known_error": "In our tests on over 100 crystals, our DFT code's and VASP's mean charges of an element differed by 0.01 e in the median, and by about 0.3 e at most, in perchlorates, where our DFT code's match a calculation with all the electrons."}, "notes": ["Sites are numbered by element in the order of the structure's list, and are given only where an element's atoms differ by 0.05 e or more.", "A Bader charge is not an oxidation state: in a salt it's usually smaller, and in an alloy it also counts how the atoms share the space.", "Our own script averages the atoms' charges, and gives any maximum of the density on a bond between two like atoms of a non-metal or metalloid to those atoms.", "Electrons between the atoms, as in an electride, count as an atom's unless the density has a maximum there.", "The values leave out spin–orbit coupling."], "caution": "The crystal's structure or ground state is in some doubt; see the notes after the results.", "values": {"mean_charges_e": {"Rh": 0.1, "Ir": -0.04, "Pt": -0.16}, "charges_of_unlike_sites_e": {"Rh1": 0.14, "Rh2": 0.08, "Rh3": 0.08, "Rh4": 0.11}, "mean_basin_volumes_Å3": {"Rh": 13.6, "Ir": 14.6, "Pt": 15.4}}, "structure": {"cell": {"a": 2.724, "c": 26.71}, "sites": [["Rh", "1a", 0, 0, 0], ["Rh", "2c", 0, 0, 0.2486], ["Rh", "2d", "1/3", "2/3", 0.1689], ["Rh", "2d", "1/3", "2/3", 0.4191], ["Ir", "1b", 0, 0, 0.5], ["Pt", "2d", "1/3", "2/3", 0.6663], ["Pt", "2d", "1/3", "2/3", 0.9158]], "relaxed_in": "r²SCAN", "starting_structure": "a calculated one from the Alexandria database"}, "ground_state": {"method": "r²SCAN", "program": "our DFT code", "energy_above_hull_meV_per_atom": 21, "magnetic_order": "ferromagnetic", "kind_of_order_is_decided_in_this_method": false}, "notes_on_the_results": {"notes": ["The remaining notes are on the crystal's structure and ground state.", "The magnetic order is undecided, since the lowest states are too close to rank with confidence. DFT often gives a metal weak moments that the real one lacks, so this one's may not be real."]}, "run_times": {"this_property": ["Our DFT code, r²SCAN single point with Bader charges (12 atoms, 648 k-points, spin-polarised): 59 s on 16 vCPUs (AMD EPYC)."]}}